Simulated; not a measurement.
{"formula": "SrTaSbO6", "space_group": "P-31c", "property": "refractive index and optical absorption", "method": {"name": "r²SCAN by independent particles, moved to HSE06's gap, without excitons, local fields, phonons or spin–orbit coupling", "program": "dft", "known_error": "In our tests on 54 crystals with direct gaps over 1.2 eV, it missed the refractive index measured below the gap by 3% on average, while Abbe numbers were about a quarter too high, and absorption near the edge was often only half the measured."}, "notes": ["If p, d or f levels of Sb form a band edge, spin–orbit coupling mixes them, which can brighten a weak or forbidden transition, though not one that parity forbids.", "The onsets share the error of HSE06's gap. In our tests on 35 oxides of early transition metals to which it gave over 4 eV, HSE06's gap was always wider than the measured one, mostly an edge of absorption, by 1.0 eV on average.", "The remaining notes are on the crystal's structure and ground state.", "In a wide-gap oxide of Ti, V, Nb, Ta, Mo or W, the gap in r²SCAN is typically 0 to 15% below the measured edge of absorption, by our tests."], "values": {"refractive_index_at_long_wavelengths": 1.87, "electronic_permittivity": 3.51, "refractive_index_at_589_nm": 1.91, "refractive_index_at_589_nm_by_polarisation": {"across c": 1.94, "along c": 1.83}, "birefringence_at_long_wavelengths": 0.1, "birefringence_at_589_nm": 0.109, "abbe_number": 38, "onset_of_direct_absorption_at_1_per_μm_eV": 5.27, "onset_above_band_gap_eV": 0.41, "onset_of_direct_absorption_at_10_per_μm_eV": 5.66, "direct_absorption_at_589_nm_per_μm": 0, "efficiency_of_an_ideal_solar_cell_0.5_μm_thick_by_direct_absorption_percent": 0.0}, "structure": {"cell": {"a": 5.327, "c": 10.644}, "sites": [["Sr", "2b", 0, 0, 0], ["Ta", "2c", "1/3", "2/3", 0.25], ["Sb", "2d", "2/3", "1/3", 0.25], ["O", "12i", -0.0009, 0.3811, 0.1468]], "relaxed_in": "r²SCAN", "starting_structure": "a calculated one from the Alexandria database"}, "ground_state": {"method": "r²SCAN", "program": "dft", "energy_above_hull_meV_per_atom": 54, "magnetic_order": "none"}, "notes_on_the_results": {"notes": ["Every transition is moved up by 1.08 eV, which makes the least direct gap 4.96 eV, as in HSE06. The band gap in HSE06 is 4.86 eV, and without phonons nothing is absorbed between the two.", "The transition across r²SCAN's least direct gap, at Γ, is weak: its Kane energy 2|p|²/m is 0.09 eV, as a mean over polarisations (0.03 across c and 0.22 along c). Several states lie at each end, and the Kane energy is summed over those at one end. The first transition at that point whose mean Kane energy is 1 eV or more lies 0.70 eV higher.", "Direct absorption that is under 1 per μm, but can still matter in a thick piece, begins at the least direct gap of 4.96 eV.", "The polarisations' onsets lie close together: their spread, from where one reaches 1 per μm to where all do, is 0.01 eV.", "Up to 12 eV, the mean ε₂, smoothed, has peaks of 2.9 at 6.1 eV, 4.4 at 7.0 eV and 5.5 at 9.9 eV."]}, "run_times": {"this_property": ["HSE06 single point (18 atoms, 32 k-points): 15 s on 16 vCPUs (AMD EPYC).", "r²SCAN single point with independent-particle optics, 2 runs (18 atoms, 75 k-points): 11 s (1 k-point for the optics, 52 empty bands) and 3.7 min (76 empty bands) on 4 vCPUs (AMD EPYC).", "Together these used 20 vCPU-minutes."]}}